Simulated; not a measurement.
{"formula": "AgInZrS4", "space_group": "Imma", "property": "band gap under pressure", "method": {"name": "r²SCAN, from cells of slightly less and more volume with the shape and atoms relaxed, at 0 K", "program": "dft", "known_error": "In our tests of r²SCAN on nine mostly stiff crystals without moments, the gap's dE/d ln V was on average 1.0 eV from the measured one and its dE/dP 7 meV per GPa, though a soft crystal's error per GPa can be many times that."}, "notes": ["The remaining notes are on the crystal's structure and ground state.", "r²SCAN puts Cu's and Ag's filled d levels too high, so such a compound's gap is typically 0.6 to 1.1 eV too narrow, and can close."], "values": {"gap_slope_with_pressure_meV_per_GPa": -17.2, "gap_slope_with_log_volume_eV": 1.23, "least_direct_gap_slope_with_log_volume_eV": 1.23, "hydrostatic_bulk_modulus_GPa": 71.8}, "structure": {"cell": {"a": 7.541, "b": 7.606, "c": 11.089}, "sites": [["Ag", "4e", 0, 0.25, 0.621], ["In", "4a", 0, 0, 0], ["Zr", "4c", 0.25, 0.25, 0.25], ["S", "8h", 0, 0.0195, 0.2469], ["S", "8i", 0.2334, 0.25, 0.0151]], "relaxed_in": "r²SCAN", "starting_structure": "a calculated one from the Alexandria database"}, "ground_state": {"method": "r²SCAN", "program": "dft", "energy_above_hull_meV_per_atom": 17, "band_gap_eV": 0.91, "magnetic_order": "none"}, "notes_on_the_results": {"notes": ["With 2% less and more volume (steps of 0.02 in ln V), and the shape and atoms relaxed, the pressure changes by +1.51 and −1.36 GPa, which is a bulk modulus of 71.8 GPa. Each 1% of volume changes a by 0.31%, b by 0.31% and c by 0.38%.", "The r²SCAN gap changes by −28 meV when squeezed and by +21 meV when stretched, so dE/d ln V is 1.23 eV and dE/dP is −17.2 meV per GPa.", "The gap stays direct, so the least direct gap has nearly the same slope."]}, "run_times": {"this_property": ["r²SCAN relaxation in a fixed cell, 6 runs (14 atoms, 5×5×5 k-mesh): from 6 s (1 step) to 14 s (5 steps) on 16 vCPUs (AMD EPYC), summing to 66 s.", "r²SCAN single point with band energies (14 atoms, 72 k-points, bands at 37 k-points): 14 s on 4 vCPUs (AMD EPYC).", "r²SCAN single point with band energies, 2 runs (14 atoms, 72 k-points, bands at 37 k-points): 7 to 8 s each on 16 vCPUs (AMD EPYC).", "Together these used 23 vCPU-minutes."]}}